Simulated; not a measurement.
{"formula": "Cs3KCr2O8", "space_group": "P-3m1", "property": "refractive index and optical absorption", "method": {"name": "r²SCAN by independent particles, moved to HSE06's gap, without excitons, local fields, phonons or spin–orbit coupling", "program": "dft", "known_error": "In our tests on 54 crystals with direct gaps over 1.2 eV, it missed the refractive index measured below the gap by 3% on average, while Abbe numbers were about a quarter too high, and absorption near the edge was often only half the measured."}, "notes": ["The chromate ion also absorbs light below this gap, by an excitation within the ion, so the gap is no edge of absorption. The onsets and the Abbe number are then too high, and the index too low.", "The onsets share the error of HSE06's gap. We have no test on chromates, and in our tests on 35 oxides of other early transition metals with wide gaps, HSE06 lay 1.0 eV above the measured edge of absorption on average.", "The remaining notes are on the crystal's structure and ground state.", "In a chromate or an alkali metal's vanadate, the gap in r²SCAN can be too wide, as four were by 15 to 23% in our tests."], "values": {"refractive_index_at_long_wavelengths": 1.82, "electronic_permittivity": 3.3, "refractive_index_at_589_nm": 1.87, "refractive_index_at_589_nm_by_polarisation": {"across c": 1.86, "along c": 1.89}, "birefringence_at_long_wavelengths": 0.027, "birefringence_at_589_nm": 0.029, "abbe_number": 23, "onset_of_direct_absorption_at_1_per_μm_eV": 4.58, "onset_above_band_gap_eV": 0.04, "onset_of_direct_absorption_at_10_per_μm_eV": 4.7, "direct_absorption_at_589_nm_per_μm": 0, "efficiency_of_an_ideal_solar_cell_0.5_μm_thick_by_direct_absorption_percent": 0.0}, "structure": {"cell": {"a": 6.309, "c": 8.255}, "sites": [["Cs", "1a", 0, 0, 0], ["Cs", "2d", "1/3", "2/3", 0.3281], ["K", "1b", 0, 0, 0.5], ["Cr", "2d", "1/3", "2/3", 0.7741], ["O", "2d", "1/3", "2/3", 0.9705], ["O", "6i", 0.1915, 0.8085, 0.7051]], "relaxed_in": "r²SCAN", "starting_structure": "a calculated one from the Alexandria database"}, "ground_state": {"method": "r²SCAN", "program": "dft", "energy_above_hull_meV_per_atom": 5, "magnetic_order": "none"}, "notes_on_the_results": {"notes": ["Every transition is moved up by 1.17 eV, which makes the least direct gap 4.58 eV, as in HSE06. The band gap in HSE06 is 4.55 eV, and without phonons nothing is absorbed between the two.", "The transition across r²SCAN's least direct gap, at K, is weak: its Kane energy 2|p|²/m is 0.25 eV, as a mean over polarisations (0.00 across c and 0.76 along c). The first transition at that point whose mean Kane energy is 1 eV or more lies 2.15 eV higher.", "The polarisations' onsets lie close together: their spread, from where one reaches 1 per μm to where all do, is 0.02 eV.", "Up to 12 eV, the mean ε₂, smoothed by 0.1 eV, has 7 peaks, of which the lowest in energy and the most prominent are 6.9 at 4.9 eV, 4.2 at 6.7 eV, 5.7 at 8.4 eV and 4.2 at 9.7 eV."]}, "run_times": {"this_property": ["HSE06 single point with band energies (14 atoms, 18 k-points, bands at 2 k-points): 16 s on 16 vCPUs (Intel Xeon).", "r²SCAN single point with independent-particle optics (14 atoms, 72 k-points, 121 bands, k·p interpolation between the k-points): 34 s on 4 vCPUs (AMD EPYC).", "r²SCAN single point with independent-particle optics (14 atoms, 72 k-points, 1 k-point for the optics, 36 empty bands): 12 s on 4 vCPUs (AMD EPYC).", "Together these used 7.3 vCPU-minutes."]}}